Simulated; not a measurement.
{"formula": "CrNiRhIr", "space_group": "Pmm2", "property": "electric field gradients and quadrupole couplings", "method": {"name": "r²SCAN", "program": "our DFT code", "known_error": "These runs use our DFT code's usual PAW data, as the ground state did."}, "notes": ["The gradients are for atoms at rest. Vzz is the tensor's principal value of largest size. A coupling is the size of eQVzz/h, for the isotope's tabulated quadrupole moment Q (Stone, IAEA, INDC(NDS)-0833, 2021).", "Spin–orbit coupling is left out, which can move the gradients at and beside Ir. In our tests it moved some heavy elements' by next to nothing, and Bi's in Bi₂Se₃ by over half.", "The gradients are those of the magnetic state, whose order, uneven filling of the orbitals or slight distortion can give a site a gradient or an asymmetry that the structure's symmetry forbids. Where it makes a site's atoms differ, the largest is given. An NQR line leaves out the hyperfine field of that order, which would split it.", "The remaining notes are on the crystal's structure and ground state.", "r²SCAN puts the magnetic metals Cr, Fe and Co too low in energy beside many of their compounds, so one that has been made can seem unstable, most of all where that element is among its competing phases.", "r²SCAN can give a metal moments that are too large, or that the real one lacks, and can choose the wrong order."], "caution": "Some of these results are doubtful; see the notes after them.", "values": {"sites": {"Cr": {"Vzz_1e21_V_per_m2": -2.14, "asymmetry": 0.25, "isotope": "53Cr", "quadrupole_coupling_size_MHz": 7.77, "highest_NQR_line_MHz": 3.93}, "Ni": {"Vzz_1e21_V_per_m2": 2.62, "asymmetry": 0.18, "isotope": "61Ni", "quadrupole_coupling_size_MHz": 10.3, "highest_NQR_line_MHz": 5.16}, "Rh": {"Vzz_1e21_V_per_m2": -2.98, "asymmetry": 0.81}, "Ir": {"Vzz_1e21_V_per_m2": 10.3, "asymmetry": 0.26, "Vzz_axis": "along b", "isotope": "191Ir", "quadrupole_coupling_size_MHz": 204, "highest_NQR_line_MHz": 103}}}, "structure": {"cell": {"a": 2.706, "b": 3.564, "c": 5.349}, "sites": [["Cr", "1a", 0, 0, 0], ["Ni", "1a", 0, 0, 0.4957], ["Rh", "1d", 0.5, 0.5, 0.7412], ["Ir", "1d", 0.5, 0.5, 0.2485]], "relaxed_in": "r²SCAN", "starting_structure": "a calculated one from the Alexandria database"}, "ground_state": {"method": "r²SCAN", "program": "our DFT code", "energy_above_hull_meV_per_atom": 77, "magnetic_order": "ferrimagnetic", "kind_of_order_is_decided_in_this_method": false}, "notes_on_the_results": {"notes": ["By Löwdin's projections in our DFT code, Ir's d orbitals hold 7.95 electrons, and dxy + dx²−y² − (dxz + dyz)/2 − dz² is −0.07, with z along the axis of Vzz. These counts move charge from anions to cations, so they compare only between sites with like neighbours, and to about 0.03 electron. A positive imbalance makes Vzz more positive, but uneven p orbitals, which aren't counted, often outweigh it.", "The gradient at Ir is less sure than the known error says.", "The gradient at Ni is less sure than the known error says. In our repeats of gradients over 0.3 × 10²¹ V/m² that passed our other checks, our DFT code's and VASP's sizes differed by over a quarter at 17 of 48 sites of Ni, against 4% of the sites of most other elements.", "At Cr, Ni and Rh, a coarser mesh of k-points may change the gradient by up to a quarter, or by 0.04 × 10²¹ V/m² where it is small.", "Where the asymmetry is near 1, Vzz's sign and axis say little.", "The remaining notes are on the crystal's structure and ground state.", "The magnetic order is undecided, since the lowest states are too close to rank with confidence."]}, "run_times": {"this_property": ["Our DFT code, r²SCAN single point with electric field gradients (4 atoms, 19,140 k-points, spin-polarised): 4.7 min on 16 vCPUs (Intel Xeon).", "Our DFT code, r²SCAN single point with electric field gradients on a coarser k-mesh as a check (4 atoms, 7,392 k-points, spin-polarised): 59 s on 16 vCPUs (Intel Xeon).", "Our DFT code, r²SCAN single point (4 atoms, 4,608 k-points, spin-polarised): 69 s on 16 vCPUs (Intel Xeon).", "Together these used 1.8 vCPU-hours."]}}